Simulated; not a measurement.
{"formula": "ZnSO4", "space_group": "F-43m", "property": "quasiparticle band gap", "method": {"name": "G₀W₀ from r²SCAN, without phonons or spin–orbit coupling, but for the values that name the coupling", "program": "dft", "known_error": "In our tests on 11 crystals to which it gave over 7 eV, G₀W₀ from r²SCAN missed the measured band gap by 0.45 eV on average and by up to 0.9, and was too wide in all five oxides and too narrow in three of four fluorides."}, "notes": ["For the gap with spin–orbit coupling, each band edge is moved as the coupling moves it in r²SCAN.", "Excitons absorb light below this gap: by some tens of meV in a covalent semiconductor, by up to several tenths of an eV in an oxide, and by 1 to 4 eV where molecular ions or separate groups, such as NO₂⁻ or VO₄³⁻, hold them.", "The DFT code gives the quasiparticle levels, and our own scripts extrapolate them in plane waves and k-points and interpolate them onto a denser mesh of k-points.", "The remaining notes are on the crystal's structure and ground state.", "A real form can lie above another if it is made at high pressure or temperature. DFT can also misrank two forms, as r²SCAN puts rutile above anatase, and hcp Co above bcc."], "caution": "Some of these results are doubtful; see the notes after them.", "structure": {"cell": {"a": 7.789}, "sites": [["Zn", "4a", 0, 0, 0], ["S", "4c", 0.25, 0.25, 0.25], ["O", "16e", 0.1414, 0.1414, 0.1414]], "relaxed_in": "r²SCAN", "starting_structure": "a calculated one from the Materials Project"}, "values": {"band_gap_eV": 8.74, "gap_type": "direct, or nearly so", "valence_top_at": "Γ", "conduction_bottom_at": "Γ", "least_direct_gap_eV": 8.74, "numerical_error_eV": 0.08, "quasiparticle_weight_at_valence_top": 0.81, "quasiparticle_weight_at_conduction_bottom": 0.88, "gap_between_the_same_states_in_r²SCAN_eV": 5.27, "gap_between_the_same_states_with_bare_exchange_eV": 15.4, "band_gap_with_spin_orbit_eV": 8.74, "least_direct_gap_with_spin_orbit_eV": 8.74}, "ground_state": {"method": "r²SCAN", "program": "dft", "energy_above_hull_meV_per_atom": 97, "band_gap_eV": 5.27, "magnetic_order": "none"}, "notes_on_the_results": {"notes": ["Other k-points, in another valley or along a flat band, lie so near an edge in energy that whether the gap is direct is too close to tell. Taken at face value, the valence band is about as high at L as at Γ.", "On 64 k-points, with the screening and the empty bands cut off at 100 eV, G₀W₀'s gap is an unconverged 8.16 eV. Extrapolating the mesh, from 27 and 64 points, changes that by −0.02 eV. Extrapolating the basis, by runs with harder PAW files and cutoffs of up to 400 eV on a coarser mesh, and by a remainder that is fitted to higher cutoffs in small cells, changes it by +0.60 eV. The numerical error is about ±0.08 eV, mostly from the basis.", "Leaving out phonons usually makes so wide a gap wider than the real one, but G₀W₀ itself can fall short here, and the two errors then partly cancel: against measured gaps with the phonons' narrowing removed, G₀W₀ from r²SCAN was 0.3 eV too narrow in MgO and 0.9 in LiF.", "Spin–orbit coupling changes r²SCAN's gap by under 0.02 eV.", "The remaining notes are on the crystal's structure and ground state.", "The crystal lies 97 meV per atom above another structure of this formula, one built by analogy with a form of MgSO₄, in space group Cmcm.", "Another structure of this formula, a measured one (COD 9009831) in space group Pnma, lies 94 meV per atom below the crystal."]}, "run_times": {"this_property": ["G₀W₀@r²SCAN quasiparticle energies with their ground state, 6 runs (6 atoms): from 8 s (4 k-points, 289 bands, 100 eV screening cutoff) to 42 s (4 k-points, 2,171 bands, 400 eV screening cutoff) on 4 vCPUs (AMD EPYC), summing to 1.8 min.", "r²SCAN single point with band energies (6 atoms, 4×4×4 k-mesh, bands at 6 k-points): 8 s on 4 vCPUs (AMD EPYC).", "r²SCAN+SOC single point with band energies (6 atoms, 4×4×4 k-mesh, with a search for the band edges over many further k-points): 6 s on 16 vCPUs (AMD EPYC).", "Together these used 9.5 vCPU-minutes."]}}